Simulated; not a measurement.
{"formula": "C13H15ClN4O3", "space_group": "P1", "property": "band gap", "method": {"name": "HSE06, without phonons or spin–orbit coupling, but for the values that name the coupling", "program": "dft", "known_error": "In our tests on crystals of molecules or rare-gas atoms, HSE06's gap was 2 to 4.6 eV narrower than our G₀W₀'s and 3.8 narrower than one measured band gap, though 0.3 above one edge of absorption."}, "notes": ["Coordinates of k are in the reciprocal axes of the conventional cell."], "structure": {"cell": {"a": 6.806, "b": 8.64, "c": 12.555, "alpha": 76.6, "beta": 79.82, "gamma": 75.87}, "sites": [["C", "1a", 0, 0, 0], ["C", "1a", 0.003, 0.0061, 0.7151], ["C", "1a", 0.0652, 0.6883, 0.2405], ["C", "1a", 0.1777, 0.7112, 0.0315], ["C", "1a", 0.2156, 0.9835, 0.0296], ["C", "1a", 0.2213, 0.4492, 0.3015], ["C", "1a", 0.2662, 0.4747, 0.1855], ["C", "1a", 0.3083, 0.2963, 0.3566], ["C", "1a", 0.3317, 0.8226, -0.0016], ["C", "1a", 0.4241, 0.7502, 0.5183], ["C", "1a", 0.4499, 0.2248, 0.1905], ["C", "1a", 0.5392, 0.5798, 0.5023], ["C", "1a", 0.552, 0.679, 0.2918], ["C", "1a", 0.5914, 0.8457, 0.5093], ["C", "1a", 0.6093, 0.5338, 0.8451], ["C", "1a", 0.6764, 0.048, 0.8451], ["C", "1a", 0.7111, 0.4295, 0.3514], ["C", "1a", 0.7348, 0.5505, 0.5575], ["C", "1a", 0.7379, 0.4721, 0.2351], ["C", "1a", 0.7517, 0.5516, 0.7388], ["C", "1a", 0.757, 0.72, 0.5684], ["C", "1a", 0.8624, 0.3523, 0.1828], ["C", "1a", 0.8977, 0.1814, 0.3513], ["C", "1a", 0.9068, 0.9911, 0.8337], ["C", "1a", 0.9771, 0.4947, 0.753], ["C", "1a", 0.9755, 0.8255, 0.0015], ["H", "1a", 0.0175, 0.5687, 0.802], ["H", "1a", 0.0707, 0.5078, 0.6724], ["H", "1a", 0.1211, 0.0613, 0.1705], ["H", "1a", 0.169, 0.9715, 0.7115], ["H", "1a", 0.2164, 0.6129, 0.9856], ["H", "1a", 0.2774, 0.088, 0.9812], ["H", "1a", 0.309, 0.8089, 0.4628], ["H", "1a", 0.3451, 0.7373, 0.6026], ["H", "1a", 0.3693, 0.8403, 0.9089], ["H", "1a", 0.4714, 0.7723, 0.0367], ["H", "1a", 0.4543, 0.4856, 0.543], ["H", "1a", 0.4522, 0.5778, 0.8265], ["H", "1a", 0.4568, 0.7981, 0.2938], ["H", "1a", 0.5407, 0.1288, 0.149], ["H", "1a", 0.5381, 0.9489, 0.5514], ["H", "1a", 0.5816, 0.9962, 0.3668], ["H", "1a", 0.6109, 0.9739, 0.8072], ["H", "1a", 0.6135, 0.0362, 0.9321], ["H", "1a", 0.63, 0.4067, 0.8871], ["H", "1a", 0.64, 0.6041, 0.8995], ["H", "1a", 0.6354, 0.1751, 0.804], ["H", "1a", 0.8686, 0.4854, 0.512], ["H", "1a", 0.8421, 0.7901, 0.0555], ["H", "1a", 0.9093, 0.7442, 0.5359], ["H", "1a", 0.8809, 0.0646, 0.0548], ["H", "1a", 0.9622, 0.0607, 0.3946], ["H", "1a", 0.9492, 0.9261, 0.6763], ["H", "1a", 0.9578, 0.1313, 0.671], ["H", "1a", 0.9691, 0.8084, 0.2354], ["H", "1a", 1.0094, 0.3667, 0.7936], ["O", "1a", 0.2188, 0.9693, 0.144], ["O", "1a", 0.6757, 0.897, 0.3987], ["O", "1a", 0.6984, 0.4652, 0.6676], ["O", "1a", 0.7094, 0.7179, 0.6835], ["O", "1a", 0.9643, 0.8257, 0.8894], ["O", "1a", 0.9948, 0.0808, 0.8881], ["N", "1a", 0.0956, 0.5847, 0.3339], ["N", "1a", 0.1649, 0.63, 0.148], ["N", "1a", 0.3791, 0.3668, 0.1273], ["N", "1a", 0.4212, 0.1848, 0.3015], ["N", "1a", 0.5928, 0.5657, 0.386], ["N", "1a", 0.6359, 0.6282, 0.1999], ["N", "1a", 0.7865, 0.2866, 0.4121], ["N", "1a", 0.9401, 0.2079, 0.2405], ["Cl", "1a", 0.2696, 0.2461, 0.4987], ["Cl", "1a", 0.9232, 0.3878, 0.0417]], "relaxed_in": "r²SCAN+rVV10", "starting_structure": "a measured one from the Crystallography Open Database"}, "values": {"band_gap_eV": 4.57, "gap_type": "indirect, but nearly direct", "valence_top_at": "zone-boundary point k = (0.5, 0, 0)", "conduction_bottom_at": "Γ", "least_direct_gap_eV": 4.59, "least_direct_gap_at": "Γ", "band_gap_with_spin_orbit_eV": 4.57}, "ground_state": {"method": "r²SCAN+rVV10", "program": "dft", "energy_above_hull_meV_per_atom": 264, "band_gap_eV": 3.43, "magnetic_order": "none"}, "notes_on_the_results": {"notes": ["Spin–orbit coupling doesn't change the gap in r²SCAN on this structure, and so is taken not to change HSE06's."]}, "run_times": {"this_property": ["HSE06 single point with band energies (72 atoms, 12 k-points, bands at 6 k-points): 51 s on 32 vCPUs (Intel Xeon).", "r²SCAN single point, 2 runs (72 atoms): 14 s (18 k-points) and 92 s (72 k-points) on 16 vCPUs (Intel Xeon).", "r²SCAN single point with band energies, 2 runs (72 atoms, 18 k-points): 14 s (bands at 7 k-points) and 1.8 min (bands at 94 k-points) on 16 vCPUs.", "r²SCAN+SOC single point with band energies (72 atoms, 18 k-points, with a search for the band edges over many further k-points): 3.1 min on 16 vCPUs (Intel Xeon).", "Together these used 2.3 vCPU-hours.", "Of these, the runs added for a study of the band edges with spin–orbit coupling (methods run: r²SCAN, r²SCAN+SOC) used 1.8 vCPU-hours.", "A calculation may also rest on runs that weren't added for it."]}}